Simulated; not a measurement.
{"formula": "BaZr(BO3)2", "space_group": "R-3c", "property": "Bader charges", "method": {"name": "r²SCAN, with Bader's analysis of the density", "program": "our DFT code", "known_error": "In our tests on over 100 crystals, our DFT code's and VASP's mean charges of an element differed by 0.01 e in the median, and by about 0.3 e at most, in perchlorates, where our DFT code's match a calculation with all the electrons."}, "notes": ["A Bader charge is not an oxidation state: in a salt it's usually smaller, and in an alloy it also counts how the atoms share the space.", "Our own script averages the atoms' charges, and gives any maximum of the density on a bond between two like atoms of a non-metal or metalloid to those atoms.", "The remaining notes are on the crystal's structure and ground state.", "The gap in r²SCAN is typically 20 to 30% too narrow, by our tests."], "structure": {"cell": {"a": 5.173, "c": 34.043}, "sites": [["Ba", "6a", 0, 0, 0.25], ["Zr", "6b", 0, 0, 0], ["B", "12c", 0, 0, 0.1309], ["O", "36f", 0.0347, 0.459, 0.2968]], "relaxed_in": "r²SCAN", "starting_structure": "a measured one from the Crystallography Open Database"}, "values": {"mean_charges_e": {"Ba": 1.69, "Zr": 2.76, "B": 2.42, "O": -1.55}, "mean_basin_volumes_Å3": {"Ba": 24.6, "Zr": 10.0, "B": 1.6, "O": 15.6}}, "ground_state": {"method": "r²SCAN", "program": "our DFT code", "energy_above_hull_meV_per_atom": 0, "magnetic_order": "none"}, "run_times": {"this_property": ["Our DFT code, r²SCAN single point with Bader charges (20 atoms, 196 k-points): 26 s on 4 vCPUs (AMD EPYC)."]}}